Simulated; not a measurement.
{"formula": "C16H32N2O9", "space_group": "C2", "property": "spin–orbit splittings at the band edges", "method": {"name": "r²SCAN with spin–orbit coupling", "program": "dft", "known_error": "In our tests on 11 semiconductors with no atom heavier than tellurium, r²SCAN's split-off energies were typically 5% under the measured ones (in Carrier and Wei, arXiv:cond-mat/0403409), while its gaps are usually too narrow, and its spin splittings have had only one test against measurement (Sakano et al., arXiv:1205.3005)."}, "notes": ["The bands, and so the gap, were made self-consistent with spin–orbit coupling, with no atom moved.", "Coordinates of k are in the reciprocal axes of the conventional cell.", "The remaining notes are on the crystal's structure and ground state.", "In a crystal of molecules, the gap in r²SCAN+rVV10 was typically 35 to 45% narrower than by G₀W₀ in our tests."], "structure": {"cell": {"a": 12.199, "b": 7.221, "c": 9.414, "beta": 94.18}, "sites": [["C", "4c", 0.0188, 0, 0.2016], ["C", "4c", 0.0562, 0.3655, 0.3364], ["C", "4c", 0.115, 0.1198, 0.1652], ["C", "4c", 0.1201, 0.5338, 0.3922], ["C", "4c", 0.1999, 0.723, 0.8035], ["C", "4c", 0.2271, 0.0585, 0.2316], ["C", "4c", 0.2254, 0.3879, 0.2201], ["C", "4c", 0.2376, 0.4762, 0.3687], ["H", "4c", 0.0313, 0.3914, 0.689], ["H", "4c", 0.0241, 0.8712, 0.1404], ["H", "4c", 0.0379, 0.4351, 0.0759], ["H", "4c", 0.0478, 1.0132, 0.6182], ["H", "4c", 0.0584, 0.0675, 0.836], ["H", "4c", 0.0657, 0.2535, 0.414], ["H", "4c", 0.0983, 0.6583, 0.3302], ["H", "4c", 0.1074, 0.564, 0.5033], ["H", "4c", 0.1183, 0.1124, 0.0489], ["H", "4c", 0.1098, 0.639, 0.9591], ["H", "4c", 0.1238, 0.7294, 0.7344], ["H", "4c", 0.2045, 0.2154, 0.6907], ["H", "4c", 0.2224, 0.0508, 0.3472], ["H", "4c", 0.2308, 0.8489, 0.0919], ["H", "4c", 0.2379, 0.4946, 0.1399], ["H", "4c", 0.2347, 0.8716, 0.5522], ["O", "2a", 0, 0.5183, 0], ["O", "4c", 0.0181, 0.9562, 0.3481], ["O", "4c", 0.1752, 0.719, 0.9487], ["O", "4c", 0.1834, 0.1202, 0.6187], ["O", "4c", 0.2347, 0.3852, 0.8145], ["N", "4c", 0.1092, 0.3179, 0.2032]], "relaxed_in": "r²SCAN+rVV10", "starting_structure": "a measured one from the Crystallography Open Database"}, "values": {"r²SCAN_gap_without_the_coupling_eV": 5.52, "r²SCAN_gap_with_the_coupling_eV": 5.52, "valence_top_at": "Γ", "conduction_bottom_at": "zone-boundary point k = (1, 0, 0)", "valence_spin_splitting_meV": 0, "valence_spin_splitting_coefficient_α_eV_Å": "under 0.05", "conduction_spin_splitting_meV": 0, "conduction_spin_splitting_coefficient_α_eV_Å": "under 0.05"}, "ground_state": {"method": "r²SCAN+rVV10", "program": "dft", "energy_above_hull_meV_per_atom": 165, "magnetic_order": "none"}, "notes_on_the_results": {"notes": ["Without the coupling, neither edge is a threefold level that lies clear of the other bands, so no split-off energy is given.", "Spins at the valence edge: the band's two branches lie within 1 meV of each other. Near Γ they have no splitting that is linear in k, or one with a coefficient under 0.05 eV Å.", "Spins at the conduction edge: the band's two branches lie within 1 meV of each other. Near the zone-boundary point k = (1, 0, 0) they have no splitting that is linear in k, or one with a coefficient under 0.05 eV Å."]}, "run_times": {"this_property": ["r²SCAN single point, 2 runs (59 atoms): 11 s (30 k-points) and 24 s (90 k-points) on 16 vCPUs (Intel Xeon).", "r²SCAN single point with band energies, 3 runs (59 atoms, 30 k-points): from 17 s (bands at 10 k-points) to 49 s (bands at 72 k-points) on 16 vCPUs (Intel Xeon), summing to 85 s.", "r²SCAN+SOC single point with band energies (59 atoms, 30 k-points, with a search for the band edges over many further k-points): 3.9 min on 16 vCPUs (Intel Xeon).", "Together these used 95 vCPU-minutes."]}}